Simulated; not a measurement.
{"formula": "Ca2Pt3InAl4", "space_group": "P-4m2", "property": "plasma frequency and Fermi velocity", "method": {"name": "r²SCAN", "program": "The DFT code and BoltzTraP2 26.3.1", "known_error": "In our tests on 28 metals, its plasma frequencies missed the measured ones by 13% in the median and were mostly too high, most of all in the magnets Fe and FeSn, at 1.7 and 2.6 times the measured."}, "notes": ["BoltzTraP2 interpolated the bands from 1672 irreducible k-points. The sums over the Fermi surface are at 300 K, without spin–orbit coupling. The plasma frequency is Drude's, unscreened. All electrons are taken to have one mean free path λ, which isn't calculated. Correlations that make electrons heavier are left out."], "structure": {"cell": {"a": 4.244, "c": 10.864}, "sites": [["Ca", "2g", 0, 0.5, 0.2573], ["Pt", "1a", 0, 0, 0], ["Pt", "2g", 0, 0.5, 0.6258], ["In", "1b", 0.5, 0.5, 0], ["Al", "1c", 0.5, 0.5, 0.5], ["Al", "1d", 0, 0, 0.5], ["Al", "2g", 0, 0.5, 0.8528]], "relaxed_in": "r²SCAN", "starting_structure": "a calculated one from the Alexandria database"}, "values": {"plasma_frequency_eV": 5.12, "rms_fermi_velocity_1e5_m_per_s": 6.56, "resistivity_times_mean_free_path_1e-16_ohm_m2": 12.5, "lowest_plasma_frequency_eV": 3.51, "highest_plasma_frequency_eV": 5.76, "resistivity_times_mean_free_path_along_best_axis_1e-16_ohm_m2": 9.89, "resistivity_times_mean_free_path_along_worst_axis_1e-16_ohm_m2": 27.2}, "ground_state": {"method": "r²SCAN", "program": "dft", "energy_above_hull_meV_per_atom": 91, "magnetic_order": "none"}, "notes_on_the_results": {"notes": ["The plasma frequency is 5.76 eV in the ab plane and 3.51 along c, with a root mean square of 5.12. On their own k-mesh, these sums have 0.46 states per eV and atom at the Fermi level.", "The resistivity times λ is 9.89 × 10⁻¹⁶ Ω m² in the ab plane and 27.2 along c, with a harmonic mean of 12.5."]}, "run_times": {"this_property": ["r²SCAN single point with band energies (10 atoms, 256 k-points, bands at 50 k-points): 23 s on 4 vCPUs (AMD EPYC).", "r²SCAN single point with band energies, 9 runs (10 atoms, 256 k-points): from 12 s (bands at 112 k-points) to 31 s (bands at 836 k-points) on 16 vCPUs (AMD EPYC), summing to 3.1 min.", "BoltzTraP2, band interpolation and Boltzmann transport, 5 runs (10 atoms, 7 bands): from 4 s (50 irreducible k-points) to 25 s (1,672 irreducible k-points) on 4 vCPUs (AMD EPYC), summing to 54 s.", "Together these used 55 vCPU-minutes."]}}